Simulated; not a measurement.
{"formula": "RbGeTaS5", "space_group": "P-1", "property": "Bader charges", "method": {"name": "r²SCAN+rVV10, with Bader's analysis of the density", "program": "our DFT code", "known_error": "In our tests on over 100 crystals, our DFT code's and VASP's mean charges of an element differed by 0.01 e in the median, and by about 0.3 e at most, in perchlorates, where our DFT code's match a calculation with all the electrons."}, "notes": ["Sites are numbered by element in the order of the structure's list, and are given only where an element's atoms differ by 0.05 e or more.", "A Bader charge is not an oxidation state: in a salt it's usually smaller, and in an alloy it also counts how the atoms share the space.", "Our own script averages the atoms' charges, and gives any maximum of the density on a bond between two like atoms of a non-metal or metalloid to those atoms.", "The values leave out spin–orbit coupling.", "The remaining notes are on the crystal's structure and ground state.", "The gap in r²SCAN+rVV10 is typically 20 to 30% too narrow, by our tests."], "structure": {"cell": {"a": 6.993, "b": 6.99, "c": 8.945, "alpha": 70.93, "beta": 78.67, "gamma": 74.96}, "sites": [["Rb", "2i", 0.0827, 0.3735, 0.3144], ["Ge", "2i", 0.4798, 0.7071, 0.3781], ["Ta", "2i", 0.2597, 0.9714, 0.9949], ["S", "2i", 0.0646, 0.7636, 0.9692], ["S", "2i", 0.1925, 0.8791, 0.2946], ["S", "2i", 0.2743, 0.1292, 0.7009], ["S", "2i", 0.4302, 0.2506, 0.0004], ["S", "2i", 0.4343, 0.6156, 0.647]], "relaxed_in": "r²SCAN+rVV10", "starting_structure": "a calculated one from the Materials Project"}, "values": {"mean_charges_e": {"Rb": 0.85, "Ge": 1.41, "Ta": 2.21, "S": -0.9}, "charges_of_unlike_sites_e": {"S1": -0.94, "S2": -0.92, "S3": -0.89, "S4": -0.92, "S5": -0.81}, "mean_basin_volumes_Å3": {"Rb": 28.1, "Ge": 12.4, "Ta": 12.1, "S": 29.1}}, "ground_state": {"method": "r²SCAN+rVV10", "program": "our DFT code", "energy_above_hull_meV_per_atom": 0, "magnetic_order": "none"}, "run_times": {"this_property": ["Our DFT code, r²SCAN+rVV10 single point with Bader charges (16 atoms, 120 k-points): 20 s on 16 vCPUs (AMD EPYC)."]}}